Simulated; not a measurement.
{"formula": "Mg2GaO2(BO3)", "space_group": "Pbam", "property": "band gap's change with temperature", "method": {"name": "the non-adiabatic theory of Allen, Heine and Cardona, with r²SCAN's electrons and harmonic phonons from displaced atoms in a supercell, and a learned potential's thermal expansion", "program": "VASP 6.6.1, with our DFT code for the Born charges, the electronic permittivity and the expansion's effect on the gap; UPET 0.3.1 for the learned potentials; phonopy 4.13.0 to test the phonons; and our own scripts for the force constants, the longest polar waves, Fröhlich's estimate and the expansion", "known_error": "In our tests on tetrahedral group IV, III–V and II–VI semiconductors, 12 slopes near 300 K were typically 12% off measurement, mostly too gentle, and 15 zero-point shifts 40% off (most against the values in Miglio et al., arXiv:2011.12765), mostly too large in size, but other crystals may err far more: in LiH the method missed nearly all of the gap's measured fall from 0 to 300 K."}, "notes": ["Each shift, and each change of the cell, is from the static crystal, whose atoms are at rest. A band edge's shift is positive upward in energy. The edges' wave vectors are the ground state's, and a real or warm crystal may order its valleys otherwise. Excitons, spin–orbit coupling and the phonons' anharmonicity are left out.", "The thermal expansion is by the quasi-harmonic approximation to first order, in the learned potential PET-OMAD, on a structure that the potential relaxed and DFT didn't. Its strains are put on the cell that is given, and DFT gives their effect on the gap.", "Such potentials' expansions are typically 10 to 20% off measurement, and sometimes far more, and they often err on which axis expands more.", "The phonons were calculated in one supercell, of 108 atoms and with one wave vector for its electrons, and interpolated to a mesh of 8×6×24, with a correction for longer polar waves.", "A broadening of the levels by 20 meV leaves the polar phonons' part of the slope unsure by about 20%, and usually too steep.", "Fröhlich's binding, αħω, is what the field of the polar phonons alone would give a carrier at its band edge, and is only for comparison. Its mass is the square of the mean of √m over directions and over the edge's bands, a polar phonon's energy from the edge.", "A band edge's k is in the reciprocal vectors of the cell that is given.", "The gap at 300 K is the ground state's gap plus the shift, so it has that gap's error.", "The remaining notes are on the crystal's structure and ground state.", "The gap in r²SCAN is typically 20 to 30% too narrow, by our tests."], "caution": "Some of these results are doubtful; see the notes after them.", "values": {"slope_at_300_K_meV_per_K": -0.95, "zero_point_shift_meV": -739, "shift_at_300_K_meV": -878, "change_from_0_to_300_K_meV": -139, "band_gap_at_300_K_in_r²SCAN_eV": 4.19, "by_vibrations_at_a_fixed_lattice": {"slope_at_300_K_meV_per_K": -0.71, "zero_point_shift_meV": -650, "shift_at_300_K_meV": -752}, "by_thermal_expansion": {"slope_at_300_K_meV_per_K": -0.24, "zero_point_shift_meV": -89, "shift_at_300_K_meV": -126}, "valence_edge_at_a_fixed_lattice": {"at": "the zone-boundary point k = (0, 0, 0.5)", "slope_at_300_K_meV_per_K": 0.44, "zero_point_shift_meV": 420, "shift_at_300_K_meV": 484}, "conduction_edge_at_a_fixed_lattice": {"at": "Γ", "slope_at_300_K_meV_per_K": -0.27, "zero_point_shift_meV": -230, "shift_at_300_K_meV": -268}, "frohlich_coupling": {"hole": 6.5, "electron": 1.7}, "frohlich_binding_meV": {"hole": 538, "electron": 144}, "frohlich_mass_m_e": {"hole": 5.6, "electron": 0.4}, "mean_electronic_permittivity": 3.1, "mean_static_permittivity": 8.8, "mean_polar_phonon_meV": 84, "mean_phonon_meV": 60, "rms_displacement_along_one_axis_pm": {"B": {"0 K": 4.9, "300 K": 6.3}, "O": {"0 K": 5.1, "300 K": 6.7}, "Mg": {"0 K": 4.8, "300 K": 6.7}, "Ga": {"0 K": 3.6, "300 K": 6.1}}, "volume_change_in_a_learned_potential_percent": {"0 K": 1.05, "300 K": 1.47}, "axes_change_at_300_K_in_a_learned_potential_percent": {"a": 0.41, "b": 0.66, "c": 0.38}}, "structure": {"cell": {"a": 9.226, "b": 12.252, "c": 2.969}, "sites": [["Mg", "2a", 0, 0, 0], ["Mg", "2d", 0, 0.5, 0.5], ["Mg", "4g", 0.0012, 0.2812, 0], ["Ga", "4h", 0.2392, 0.1159, 0.5], ["B", "4h", 0.2278, 0.8601, 0.5], ["O", "4g", 0.1104, 0.1431, 0], ["O", "4g", 0.1199, 0.577, 0], ["O", "4h", 0.1238, 0.358, 0.5], ["O", "4h", 0.1502, 0.9568, 0.5], ["O", "4h", 0.1515, 0.7622, 0.5]], "relaxed_in": "r²SCAN", "starting_structure": "a guess, made by putting other elements into another crystal's structure, and relaxing or resizing it with learned potentials"}, "ground_state": {"method": "r²SCAN", "program": "our DFT code", "energy_above_hull_meV_per_atom": 0, "band_gap_eV": 5.06, "magnetic_order": "none"}, "notes_on_the_results": {"notes": ["A second learned potential, PET-MAD, gives its own expansion, likewise of a structure that it relaxed, which moves the gap by −96 meV at 0 K and −135 meV at 300 K, with a slope of −0.251 meV/K.", "Halving that mesh moves the shifts at 0 and 300 K by 19 and 15 meV, and the slope by 0.03 meV/K.", "Another valley lies close to the valence edge, and may shift differently.", "A hole couples so strongly that it may well trap itself, which this theory leaves out.", "In VASP's runs for the vibrations, the gap between the wave vectors of the ground state's edges is 5.04 eV before any shift."]}, "run_times": {"this_property": ["Our DFT code, r²SCAN single point (36 atoms, 28 k-points): 10 s on 4 vCPUs (AMD EPYC).", "Our DFT code, r²SCAN single point, 7 runs (36 atoms, 108 k-points): 8 to 20 s each on 16 vCPUs, summing to 83 s.", "Our DFT code, r²SCAN DFPT permittivity and Born charges with their ground state (36 atoms, 28 k-points, further k-points of its own for the field's response): 35 s on 16 vCPUs (Intel Xeon).", "The learned potential PET-OMAD, relaxation, and quasi-harmonic phonons in supercells (36-atom unit cell): 14 min on 16 vCPUs (AMD EPYC).", "Our DFT code, r²SCAN single point with band energies, 7 runs (36 atoms, 28 k-points): from 8 s (bands at 33 k-points) to 14 s (bands at 34 k-points) on 16 vCPUs, summing to 76 s.", "Our DFT code, r²SCAN single point with band energies, 3 runs (36 atoms, 28 k-points): from 22 s (bands at 6 k-points) to 36 s (bands at 10 k-points) on 4 vCPUs (Intel Xeon), summing to 84 s.", "The learned potential PET-MAD, relaxation, and quasi-harmonic phonons in supercells (36-atom unit cell): 17 min on 16 vCPUs (AMD EPYC)."]}}